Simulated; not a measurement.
{"formula": "Ta3Ru5B2", "space_group": "P4/mbm", "property": "Mössbauer parameters", "of": {"nucleus": "99Ru"}, "method": {"name": "r²SCAN", "program": "dft", "known_error": "In our tests its isomer shifts missed 11 measured ones by 0.06 mm/s on average, of a range of 1.9."}, "notes": ["The parameters are for atoms at rest. Velocities are for the γ ray of 89.4 keV. The coupling is eQVzz, for the excited level's tabulated quadrupole moment Q of +231 mb (Stone, IAEA, INDC(NDS)-0833, 2021). A site's number counts its element's sites in the structure's order.", "The isomer shift is against Ru metal, from the density at the nucleus by a straight line that is fitted to the measured shifts of 11 sites. Four of those are complex ions, which we calculated in salts of our own choice. We haven't compared this nucleus's calculated couplings with measured ones.", "Spin–orbit coupling is left out, which can move the gradients at and beside Ta. In our tests it moved some heavy elements' by next to nothing, and Bi's in Bi₂Se₃ by over half."], "values": {"sites": {"Ru1": {"isomer_shift_mm_per_s": -0.11, "quadrupole_coupling_mm_per_s": 0.58, "Vzz_1e21_V_per_m2": 7.51, "asymmetry": 0.53, "Vzz_axis": "along c"}, "Ru2": {"isomer_shift_mm_per_s": -0.13, "quadrupole_coupling_mm_per_s": -0.28, "Vzz_1e21_V_per_m2": -3.61, "asymmetry": 0.73, "Vzz_axis": "at right angles to c"}}, "mean_isomer_shift_mm_per_s": -0.13}, "structure": {"cell": {"a": 9.395, "c": 2.994}, "sites": [["Ta", "2a", 0, 0, 0], ["Ta", "4g", 0.1763, 0.6763, 0], ["Ru", "2c", 0, 0.5, 0.5], ["Ru", "8j", 0.0712, 0.2182, 0.5], ["B", "4g", 0.3787, 0.8787, 0]], "relaxed_in": "r²SCAN", "starting_structure": "a calculated one from the Materials Project"}, "ground_state": {"method": "r²SCAN", "program": "dft", "energy_above_hull_meV_per_atom": 0, "magnetic_order": "none"}, "notes_on_the_results": {"notes": ["By Löwdin's projections, Ru1's d orbitals hold 7.23 electrons, and dxy + dx²−y² − (dxz + dyz)/2 − dz² is +0.07, with z along the axis of Vzz; Ru2's d orbitals hold 7.28 electrons, and dxy + dx²−y² − (dxz + dyz)/2 − dz² is −0.13, with z along the axis of Vzz. These counts move charge from anions to cations, so they compare only between sites with like neighbours, and to about 0.03 electron. A positive imbalance makes Vzz more positive, but uneven p orbitals, which aren't counted, often outweigh it."]}, "run_times": {"this_property": ["r²SCAN single point with electric field gradients, 2 runs (20 atoms): 11 s (324 k-points) and 17 s (700 k-points) on 16 vCPUs (AMD EPYC).", "r²SCAN single point (20 atoms, 324 k-points): 16 s on 16 vCPUs (AMD EPYC).", "Together these used 12 vCPU-minutes."]}}